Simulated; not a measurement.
{"formula": "Mg3Zr3N", "space_group": "Fd-3m", "property": "Bader charges", "method": {"name": "r²SCAN, with Bader's analysis of the density", "program": "our DFT code", "known_error": "In our tests on over 100 crystals, our DFT code's and VASP's mean charges of an element differed by 0.01 e in the median, and by about 0.3 e at most, in perchlorates, where our DFT code's match a calculation with all the electrons."}, "notes": ["Sites are numbered by element in the order of the structure's list, and are given only where an element's atoms differ by 0.05 e or more.", "A Bader charge is not an oxidation state: in a salt it's usually smaller, and in an alloy it also counts how the atoms share the space.", "Our own script averages the atoms' charges, and gives any maximum of the density on a bond between two like atoms of a non-metal or metalloid to those atoms.", "Electrons between the atoms, as in an electride, count as an atom's unless the density has a maximum there."], "caution": "The crystal's structure or ground state is in some doubt; see the notes after the results.", "structure": {"origin_choice": 2, "cell": {"a": 12.786}, "sites": [["Mg", "16c", 0, 0, 0], ["Mg", "32e", 0.2099, 0.2099, 0.2099], ["Zr", "48f", 0.4494, 0.125, 0.125], ["N", "16d", 0.5, 0.5, 0.5]], "relaxed_in": "r²SCAN", "starting_structure": "a calculated one from the Alexandria database"}, "values": {"mean_charges_e": {"Mg": 1.06, "Zr": -0.05, "N": -1.98}, "charges_of_unlike_sites_e": {"Mg1": 0.92, "Mg2": 1.14}, "mean_basin_volumes_Å3": {"Mg": 9.5, "Zr": 26.6, "N": 13.9}, "electrons_outside_the_atoms_per_formula_unit": 1.05}, "ground_state": {"method": "r²SCAN", "program": "our DFT code", "energy_above_hull_meV_per_atom": 93, "magnetic_order": "ferromagnetic", "kind_of_order_is_decided_in_this_method": false}, "notes_on_the_results": {"notes": ["The density has maxima away from the nuclei, whose 1.05 electrons per formula unit belong to no atom.", "The basins leave out 6% of the cell, where the density is under 0.001 electrons per bohr³ or belongs to no atom.", "The remaining notes are on the crystal's structure and ground state.", "The magnetic order is undecided, since a rougher run with opposed spins, which are slight within the atomic spheres, ended near or below parallel spins and wasn't followed up. DFT often gives a metal weak moments that the real one lacks, so this one's may not be real."]}, "run_times": {"this_property": ["Our DFT code, r²SCAN single point with Bader charges (28 atoms, 6×6×6 k-mesh, spin-polarised): 71 s on 16 vCPUs (AMD EPYC)."]}}